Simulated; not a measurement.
{"formula": "Sc6ZnAs2", "space_group": "P-62m", "property": "Bader charges", "method": {"name": "r²SCAN, with Bader's analysis of the density", "program": "our DFT code", "known_error": "In our tests on over 100 crystals, our DFT code's and VASP's mean charges of an element differed by 0.01 e in the median, and by about 0.3 e at most, in perchlorates, where our DFT code's match a calculation with all the electrons."}, "notes": ["A Bader charge is not an oxidation state: in a salt it's usually smaller, and in an alloy it also counts how the atoms share the space.", "Our own script averages the atoms' charges, and gives any maximum of the density on a bond between two like atoms of a non-metal or metalloid to those atoms.", "Electrons between the atoms, as in an electride, count as an atom's unless the density has a maximum there.", "The remaining notes are on the crystal's structure and ground state.", "r²SCAN can give a metal moments that are too large, or that the real one lacks, and can choose the wrong order."], "values": {"mean_charges_e": {"Sc": 1.22, "Zn": -2.82, "As": -2.24}, "mean_basin_volumes_Å3": {"Sc": 14.3, "Zn": 33.2, "As": 33.1}}, "structure": {"cell": {"a": 7.332, "c": 3.978}, "sites": [["Sc", "3f", 0.4136, 0, 0], ["Sc", "3g", 0.7488, 0, 0.5], ["Zn", "1a", 0, 0, 0], ["As", "2d", "1/3", "2/3", 0.5]], "relaxed_in": "r²SCAN", "starting_structure": "a calculated one from the Alexandria database"}, "ground_state": {"method": "r²SCAN", "program": "our DFT code", "energy_above_hull_meV_per_atom": 30, "magnetic_order": "ferromagnetic"}, "run_times": {"this_property": ["Our DFT code, r²SCAN single point with Bader charges, 2 runs (9 atoms, 637 k-points, spin-polarised): 90 s to 3.8 min each on 4 vCPUs (AMD EPYC)."]}}